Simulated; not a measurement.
{"material": "amorphous Nb₀.₈Ta₀.₂O₂.₁₄N₀.₂₄ on Si", "family": "amorphous insulators on silicon, germanium and other cubic channels", "design": {"channel": "Si", "host": "Nb", "guest": "Ta", "share": 0.2, "nitrogen": 0.1}, "what": "one periodic stack of amorphous Nb₀.₈Ta₀.₂O₂.₁₄N₀.₂₄ and Si(001), with two interfaces", "formula": "Nb27Ta7N10O86Si88", "method": "A stack is periodic, with two abrupt interfaces on Si(001), and has no native oxide, interlayer, hydrogen or fixed charge. The insulator has just enough extra anions to take the electrons of the faces' cut bonds. The insulator was melted and quenched between the faces by the learned potential PET-MAD, with every mass set to 25 u, under restraints that keep the channel whole, its back bonds free of anions, the anions apart and the film unpolarised. Then r²SCAN relaxed it for up to about eight steps at one k-point, with the channel's inner planes held, and lined up the two sides by the potentials at their atoms. The insulator's edges are medians over 6 cells of the glass alone, which PET-MAD quenched and r²SCAN relaxed. They are from PBE0 with 1/ε∞ of exact exchange, in one snapshot of PET-MAD's zero-point and 300 K vibrations. The channel's edges are HSE06's at r²SCAN's lattice, with the valence edge raised as spin–orbit coupling raises r²SCAN's. The code is our DFT code, but for the channel's lattice and spin–orbit shift and the glass's ε∞, which are VASP's.", "check_against_measurements": {"summary": "This method failed its check, against internal photoemission from one group on 12 channels and photoemission from seven groups on silicon. Between channels, a change in the insulator's conduction edge over the channel's valence edge was 0.68 eV off (root mean square), where 0.5 was allowed and predicting no change gives 0.70. A change of insulator was 0.69 eV off for electrons, against 0.64, and 0.87 for holes, against 0.92. Without silica, both were about twice as far off as predicting no change. Against internal photoemission, the conduction edges of insulators other than silica lay 0.5 eV too low on silicon, on average, and 0.5 eV too high on germanium. Barriers for holes were 0.7 eV too high on average, and Al₂O₃'s and HfO₂'s on silicon 0.9 to 2.3 eV too high. Nine of the alloy channels weren't compared, SiGe among them. The channel's gap, which the barrier for electrons subtracts, is unchecked, as are the density, the permittivity and the bonds.", "properties": {}}, "caveats": ["The potential feels no long-range field, and it sets where the ions near the interface end up, and so the interface's dipole. Melting eight pairs again in r²SCAN moved their mean barriers by up to 0.7 eV, and the standard errors leave that out.", "A stack has a gap if r²SCAN gives it over 0.3 eV at its one k-point. The others are averaged in, and the mean is unsound if they are the majority.", "By our own rule, a cell is partly crystallised if its cations' strongest Bragg peak is over half a perfect crystal's. Glassy ones have 0.15 to 0.4 of it, and some lie between.", "The hybrid's gaps of these glasses can miss those of real films by about 2 eV either way. Silica's is 9.9 eV against a measured 8.9 (Afanas'ev and Stesmans, 2000)."], "this_stack": {"electron_barrier_ev": null, "hole_barrier_ev": null, "r2scan_gap_at_one_k_point_ev": 0.271}, "mean_of_all_stacks": {"electron_barrier_ev": null, "hole_barrier_ev": null, "percent_with_a_gap": 20.0}, "partly_crystallised": false, "strongest_bragg_peak_of_the_cations": 0.227, "mean_atom_of_the_channel_faces": {"bonds_to_insulator_anions": 2.0, "bonds_to_insulator_cations": 0.0, "bonds_along_the_face": 0.0, "share_with_under_four_bonds": 0.0}, "largest_force_left_ev_angstrom": 0.451, "quench_ps": 14.4, "structure_from_learned_potential": {"lattice_angstrom": [[10.88, 0.0, 0.0], [0.0, 10.88, 0.0], [0.0, 0.0, 35.028]], "sites_fractional": [["Si", 0.9921, 0.9946, 0.3786], ["Si", 0.1957, 0.1967, 0.3908], ["Si", 0.9801, 0.4675, 0.386], ["Si", 0.2553, 0.7712, 0.3902], ["Si", 0.4685, 0.971, 0.3912], ["Si", 0.7641, 0.2719, 0.3857], ["Si", 0.5069, 0.4903, 0.3966], ["Si", 0.7818, 0.7993, 0.3899], ["Si", 0.1239, 0.3607, 0.3499], ["Si", 0.3635, 0.1176, 0.3529], ["Si", 0.1253, 0.8681, 0.3454], ["Si", 0.3793, 0.6229, 0.3565], ["Si", 0.6161, 0.3762, 0.3492], ["Si", 0.8645, 0.1269, 0.3463], ["Si", 0.6228, 0.8795, 0.3511], ["Si", 0.8728, 0.6297, 0.3536], ["Si", 0.997, 0.2483, 0.3092], ["Si", 0.2501, 0.9986, 0.3096], ["Si", 0.9957, 0.7423, 0.3102], ["Si", 0.2533, 0.4981, 0.3141], ["Si", 0.4928, 0.2445, 0.3124], ["Si", 0.7423, 0.9989, 0.3096], ["Si", 0.4992, 0.7464, 0.3131], ["Si", 0.7473, 0.5035, 0.3123], ["Si", 0.125, 0.125, 0.2718], ["Si", 0.375, 0.375, 0.2718], ["Si", 0.125, 0.625, 0.2718], ["Si", 0.375, 0.875, 0.2718], ["Si", 0.625, 0.125, 0.2718], ["Si", 0.875, 0.375, 0.2718], ["Si", 0.625, 0.625, 0.2718], ["Si", 0.875, 0.875, 0.2718], ["Si", 0.0, 0.0, 0.2329], ["Si", 0.25, 0.25, 0.2329], ["Si", 0.0, 0.5, 0.2329], ["Si", 0.25, 0.75, 0.2329], ["Si", 0.5, 0.0, 0.2329], ["Si", 0.75, 0.25, 0.2329], ["Si", 0.5, 0.5, 0.2329], ["Si", 0.75, 0.75, 0.2329], ["Si", 0.125, 0.375, 0.1941], ["Si", 0.375, 0.125, 0.1941], ["Si", 0.125, 0.875, 0.1941], ["Si", 0.375, 0.625, 0.1941], ["Si", 0.625, 0.375, 0.1941], ["Si", 0.875, 0.125, 0.1941], ["Si", 0.625, 0.875, 0.1941], ["Si", 0.875, 0.625, 0.1941], ["Si", 0.0, 0.25, 0.1553], ["Si", 0.25, 0.0, 0.1553], ["Si", 0.0, 0.75, 0.1553], ["Si", 0.25, 0.5, 0.1553], ["Si", 0.5, 0.25, 0.1553], ["Si", 0.75, 0.0, 0.1553], ["Si", 0.5, 0.75, 0.1553], ["Si", 0.75, 0.5, 0.1553], ["Si", 0.125, 0.125, 0.1165], ["Si", 0.375, 0.375, 0.1165], ["Si", 0.125, 0.625, 0.1165], ["Si", 0.375, 0.875, 0.1165], ["Si", 0.625, 0.125, 0.1165], ["Si", 0.875, 0.375, 0.1165], ["Si", 0.625, 0.625, 0.1165], ["Si", 0.875, 0.875, 0.1165], ["Si", 0.9987, 0.0006, 0.0755], ["Si", 0.2513, 0.2472, 0.078], ["Si", 0.0022, 0.4966, 0.0776], ["Si", 0.2469, 0.7532, 0.0774], ["Si", 0.51, 0.9912, 0.0788], ["Si", 0.7514, 0.2475, 0.0775], ["Si", 0.5032, 0.4986, 0.0772], ["Si", 0.7498, 0.7497, 0.0755], ["Si", 0.1248, 0.3664, 0.0384], ["Si", 0.3849, 0.1195, 0.0441], ["Si", 0.128, 0.8813, 0.0358], ["Si", 0.3738, 0.6234, 0.0406], ["Si", 0.6295, 0.3729, 0.0384], ["Si", 0.8679, 0.1214, 0.036], ["Si", 0.627, 0.8731, 0.0343], ["Si", 0.8768, 0.6209, 0.0383], ["Si", 0.9809, 0.2616, 0.9989], ["Si", 0.2885, 0.9875, 0.0016], ["Si", 0.0239, 0.7249, 0.0012], ["Si", 0.2316, 0.5148, 0.0028], ["Si", 0.5129, 0.2297, 0.0034], ["Si", 0.7209, 0.0266, 0.9931], ["Si", 0.4724, 0.7634, 0.9999], ["Si", 0.7791, 0.4708, 0.9996], ["Nb", 0.255, 0.9783, 0.8362], ["O", 0.7038, 0.7354, 0.5181], ["Nb", 0.4784, 0.0982, 0.8746], ["O", 0.102, 0.9409, 0.9363], ["Nb", 0.2762, 0.5779, 0.6917], ["O", 0.8143, 0.3309, 0.8671], ["O", 0.9847, 0.7472, 0.9574], ["N", 0.6288, 0.516, 0.4285], ["O", 0.3095, 0.8114, 0.8326], ["O", 0.2505, 0.4174, 0.4965], ["O", 0.7449, 0.9173, 0.7144], ["Nb", 0.1836, 0.3361, 0.8502], ["O", 0.9733, 0.9063, 0.6725], ["Nb", 0.4171, 0.4494, 0.7829], ["O", 0.1046, 0.9853, 0.8075], ["O", 0.0449, 0.5043, 0.4275], ["N", 0.946, 0.7481, 0.7259], ["O", 0.9308, 0.1305, 0.8104], ["Ta", 0.3526, 0.3264, 0.4662], ["O", 0.7987, 0.0438, 0.8632], ["O", 0.7032, 0.7601, 0.9281], ["Ta", 0.5644, 0.2171, 0.7813], ["N", 0.1825, 0.6239, 0.5885], ["O", 0.7018, 0.2394, 0.4268], ["Ta", 0.7323, 0.9023, 0.9013], ["O", 0.3717, 0.1611, 0.4887], ["Nb", 0.9147, 0.7093, 0.7813], ["O", 0.4297, 0.2944, 0.9708], ["O", 0.909, 0.6973, 0.6404], ["O", 0.2561, 0.9591, 0.6944], ["O", 0.2678, 0.4714, 0.9599], ["O", 0.1102, 0.5198, 0.7051], ["O", 0.9335, 0.8401, 0.813], ["N", 0.1919, 0.1827, 0.8223], ["O", 0.2983, 0.0428, 0.8868], ["O", 0.431, 0.2918, 0.809], ["O", 0.8945, 0.6877, 0.4627], ["O", 0.2384, 0.2421, 0.432], ["O", 0.1081, 0.6151, 0.5064], ["Nb", 0.5013, 0.0478, 0.4861], ["O", 0.7619, 0.4925, 0.4901], ["N", 0.3082, 0.4732, 0.7376], ["O", 0.4006, 0.6822, 0.7231], ["O", 0.3042, 0.4738, 0.8728], ["Ta", 0.3636, 0.3721, 0.9263], ["O", 0.0548, 0.395, 0.5571], ["N", 0.9768, 0.6256, 0.8852], ["O", 0.3767, 0.8733, 0.9879], ["O", 0.27, 0.0828, 0.9663], ["O", 0.5218, 0.018, 0.4321], ["O", 0.4007, 0.6772, 0.6505], ["O", 0.0372, 0.3091, 0.7615], ["Nb", 0.3316, 0.6514, 0.8621], ["O", 0.0889, 0.0908, 0.4002], ["O", 0.1911, 0.7749, 0.749], ["O", 0.5405, 0.3672, 0.753], ["O", 0.0302, 0.3992, 0.8499], ["Nb", 0.8462, 0.7901, 0.6841], ["O", 0.8741, 0.3688, 0.3979], ["O", 0.0404, 0.105, 0.8815], ["O", 0.8829, 0.3698, 0.9861], ["O", 0.1307, 0.622, 0.9968], ["O", 0.0836, 0.8684, 0.6008], ["Nb", 0.092, 0.1501, 0.778], ["Nb", 0.3593, 0.7665, 0.7699], ["Nb", 0.0538, 0.644, 0.4583], ["O", 0.2359, 0.4184, 0.803], ["O", 0.5006, 0.4739, 0.92], ["O", 0.2228, 0.7037, 0.9008], ["Nb", 0.8747, 0.5129, 0.8611], ["O", 0.0383, 0.1944, 0.9613], ["O", 0.7301, 0.2759, 0.7889], ["Ta", 0.7026, 0.6459, 0.4691], ["O", 0.3614, 0.8701, 0.4031], ["O", 0.5194, 0.912, 0.6462], ["N", 0.4613, 0.6645, 0.5686], ["O", 0.468, 0.905, 0.5168], ["O", 0.3172, 0.9516, 0.7749], ["O", 0.4231, 0.0409, 0.827], ["O", 0.5743, 0.9911, 0.902], ["O", 0.4928, 0.1373, 0.7367], ["Nb", 0.9703, 0.9837, 0.8482], ["Nb", 0.5126, 0.7888, 0.6762], ["O", 0.4535, 0.2456, 0.8981], ["O", 0.6339, 0.1157, 0.5024], ["Ta", 0.3476, 0.5799, 0.6025], ["Nb", 0.7833, 0.2034, 0.8353], ["Nb", 0.531, 0.7447, 0.5275], ["O", 0.7189, 0.5238, 0.9602], ["O", 0.1153, 0.8835, 0.8663], ["Nb", 0.6149, 0.6042, 0.9252], ["O", 0.1677, 0.7309, 0.6714], ["N", 0.5188, 0.3556, 0.4851], ["Nb", 0.1411, 0.0981, 0.9279], ["O", 0.5247, 0.7902, 0.7921], ["N", 0.7378, 0.7512, 0.7742], ["O", 0.7053, 0.7658, 0.4286], ["O", 0.51, 0.6837, 0.9629], ["O", 0.3967, 0.4181, 0.4195], ["N", 0.8267, 0.5836, 0.8143], ["O", 0.2172, 0.2798, 0.9039], ["Nb", 0.6642, 0.3754, 0.4621], ["O", 0.5221, 0.656, 0.4819], ["O", 0.3234, 0.4388, 0.572], ["O", 0.488, 0.8911, 0.7263], ["Ta", 0.0541, 0.7682, 0.9073], ["Nb", 0.6602, 0.6759, 0.8206], ["O", 0.6857, 0.8113, 0.8549], ["Nb", 0.1307, 0.4578, 0.7552], ["Nb", 0.0765, 0.73, 0.6232], ["O", 0.7677, 0.9845, 0.9514], ["Nb", 0.1736, 0.4877, 0.5445], ["O", 0.3079, 0.4755, 0.6518], ["O", 0.2379, 0.172, 0.7433], ["O", 0.673, 0.7227, 0.678], ["O", 0.8951, 0.8974, 0.4007], ["O", 0.4837, 0.6755, 0.8792], ["O", 0.607, 0.1776, 0.8416], ["Nb", 0.6445, 0.8983, 0.7568], ["O", 0.0491, 0.5826, 0.7808], ["O", 0.0563, 0.0116, 0.7398], ["O", 0.9084, 0.873, 0.8914], ["O", 0.6131, 0.1312, 0.9861], ["Nb", 0.0982, 0.874, 0.7118], ["O", 0.1696, 0.7369, 0.4282], ["O", 0.5532, 0.542, 0.8076], ["O", 0.7079, 0.5679, 0.8778], ["Nb", 0.3448, 0.0469, 0.7313], ["O", 0.3407, 0.6212, 0.8018], ["O", 0.6576, 0.0434, 0.7831]]}, "structure_after_r2scan": {"lattice_angstrom": [[10.88, 0.0, 0.0], [0.0, 10.88, 0.0], [0.0, 0.0, 35.028]], "sites_fractional": [["Si", 0.9938, 0.9954, 0.3778], ["Si", 0.1981, 0.1944, 0.3896], ["Si", 0.9826, 0.4641, 0.3856], ["Si", 0.2592, 0.7738, 0.389], ["Si", 0.4733, 0.97, 0.3894], ["Si", 0.762, 0.2779, 0.3839], ["Si", 0.5111, 0.4902, 0.3962], ["Si", 0.7873, 0.7982, 0.3889], ["Si", 0.1256, 0.359, 0.3494], ["Si", 0.3666, 0.1179, 0.3526], ["Si", 0.1275, 0.8697, 0.3448], ["Si", 0.3816, 0.6235, 0.3567], ["Si", 0.6168, 0.3801, 0.3476], ["Si", 0.8642, 0.1286, 0.3467], ["Si", 0.6269, 0.8775, 0.3504], ["Si", 0.8775, 0.6289, 0.3537], ["Si", 0.9967, 0.2478, 0.3089], ["Si", 0.2518, 0.9998, 0.3092], ["Si", 0.9977, 0.7434, 0.31], ["Si", 0.2541, 0.4985, 0.3138], ["Si", 0.4941, 0.2455, 0.3117], ["Si", 0.7441, 0.0002, 0.3093], ["Si", 0.4996, 0.7466, 0.3126], ["Si", 0.7498, 0.5056, 0.3116], ["Si", 0.125, 0.125, 0.2718], ["Si", 0.375, 0.375, 0.2718], ["Si", 0.125, 0.625, 0.2718], ["Si", 0.375, 0.875, 0.2718], ["Si", 0.625, 0.125, 0.2718], ["Si", 0.875, 0.375, 0.2718], ["Si", 0.625, 0.625, 0.2718], ["Si", 0.875, 0.875, 0.2718], ["Si", 0.0, 0.0, 0.2329], ["Si", 0.25, 0.25, 0.2329], ["Si", 0.0, 0.5, 0.2329], ["Si", 0.25, 0.75, 0.2329], ["Si", 0.5, 0.0, 0.2329], ["Si", 0.75, 0.25, 0.2329], ["Si", 0.5, 0.5, 0.2329], ["Si", 0.75, 0.75, 0.2329], ["Si", 0.125, 0.375, 0.1941], ["Si", 0.375, 0.125, 0.1941], ["Si", 0.125, 0.875, 0.1941], ["Si", 0.375, 0.625, 0.1941], ["Si", 0.625, 0.375, 0.1941], ["Si", 0.875, 0.125, 0.1941], ["Si", 0.625, 0.875, 0.1941], ["Si", 0.875, 0.625, 0.1941], ["Si", 0.0, 0.25, 0.1553], ["Si", 0.25, 0.0, 0.1553], ["Si", 0.0, 0.75, 0.1553], ["Si", 0.25, 0.5, 0.1553], ["Si", 0.5, 0.25, 0.1553], ["Si", 0.75, 0.0, 0.1553], ["Si", 0.5, 0.75, 0.1553], ["Si", 0.75, 0.5, 0.1553], ["Si", 0.125, 0.125, 0.1165], ["Si", 0.375, 0.375, 0.1165], ["Si", 0.125, 0.625, 0.1165], ["Si", 0.375, 0.875, 0.1165], ["Si", 0.625, 0.125, 0.1165], ["Si", 0.875, 0.375, 0.1165], ["Si", 0.625, 0.625, 0.1165], ["Si", 0.875, 0.875, 0.1165], ["Si", 0.9987, 0.0014, 0.0756], ["Si", 0.2505, 0.2492, 0.0782], ["Si", 0.0025, 0.4981, 0.0781], ["Si", 0.2457, 0.7552, 0.0778], ["Si", 0.5082, 0.9943, 0.079], ["Si", 0.7509, 0.2482, 0.0775], ["Si", 0.5016, 0.5004, 0.0775], ["Si", 0.7498, 0.7515, 0.0762], ["Si", 0.1268, 0.3712, 0.0385], ["Si", 0.3834, 0.1231, 0.0439], ["Si", 0.1284, 0.8842, 0.0355], ["Si", 0.3736, 0.6282, 0.0411], ["Si", 0.6291, 0.3767, 0.0389], ["Si", 0.8707, 0.124, 0.0356], ["Si", 0.6297, 0.8788, 0.0353], ["Si", 0.8796, 0.6261, 0.0393], ["Si", 0.9819, 0.2682, 0.9998], ["Si", 0.289, 0.9904, 0.0014], ["Si", 0.024, 0.7303, 0.001], ["Si", 0.2296, 0.5237, 0.0038], ["Si", 0.5154, 0.2317, 0.0045], ["Si", 0.7219, 0.032, 0.994], ["Si", 0.4745, 0.7719, 0.0027], ["Si", 0.7826, 0.4752, 0.0025], ["Nb", 0.2699, 0.9858, 0.8346], ["O", 0.7159, 0.7218, 0.5171], ["Nb", 0.479, 0.1154, 0.8731], ["O", 0.094, 0.959, 0.9342], ["Nb", 0.2902, 0.6141, 0.6868], ["O", 0.8268, 0.343, 0.8603], ["O", 0.9832, 0.7626, 0.9573], ["N", 0.6315, 0.5116, 0.4283], ["O", 0.3422, 0.8376, 0.844], ["O", 0.2424, 0.4114, 0.4963], ["O", 0.7659, 0.9492, 0.7105], ["Nb", 0.1881, 0.3622, 0.8518], ["O", 0.9841, 0.9285, 0.6684], ["Nb", 0.4209, 0.4749, 0.7901], ["O", 0.1224, 0.0051, 0.8063], ["O", 0.057, 0.4958, 0.4263], ["N", 0.9459, 0.7643, 0.7202], ["O", 0.934, 0.1397, 0.8067], ["Ta", 0.3506, 0.3308, 0.4644], ["O", 0.8046, 0.0576, 0.8612], ["O", 0.706, 0.7731, 0.9236], ["Ta", 0.5519, 0.2308, 0.7847], ["N", 0.1924, 0.6411, 0.5858], ["O", 0.6873, 0.2459, 0.4228], ["Ta", 0.7366, 0.9205, 0.9012], ["O", 0.393, 0.1633, 0.4856], ["Nb", 0.9104, 0.7309, 0.7777], ["O", 0.4299, 0.2926, 0.9711], ["O", 0.9186, 0.724, 0.6346], ["O", 0.2552, 0.9717, 0.6935], ["O", 0.2742, 0.4787, 0.9614], ["O", 0.1375, 0.5252, 0.7012], ["O", 0.944, 0.8605, 0.8079], ["N", 0.1832, 0.2185, 0.8212], ["O", 0.3043, 0.0593, 0.8841], ["O", 0.432, 0.3184, 0.8162], ["O", 0.897, 0.669, 0.4579], ["O", 0.242, 0.2383, 0.4312], ["O", 0.1099, 0.6178, 0.5053], ["Nb", 0.5315, 0.0685, 0.4818], ["O", 0.7602, 0.482, 0.4895], ["N", 0.3227, 0.5545, 0.7438], ["O", 0.407, 0.7337, 0.712], ["O", 0.315, 0.4899, 0.8741], ["Ta", 0.3701, 0.3809, 0.9285], ["O", 0.0614, 0.4054, 0.5599], ["N", 0.9773, 0.6472, 0.8836], ["O", 0.3785, 0.8778, 0.9872], ["O", 0.2706, 0.0829, 0.9646], ["O", 0.533, 0.0195, 0.4299], ["O", 0.3978, 0.7175, 0.6424], ["O", 0.0569, 0.3335, 0.7573], ["Nb", 0.3404, 0.671, 0.8689], ["O", 0.0909, 0.09, 0.3997], ["O", 0.1873, 0.7826, 0.7469], ["O", 0.5279, 0.3887, 0.7575], ["O", 0.0382, 0.4296, 0.8507], ["Nb", 0.8523, 0.8142, 0.6779], ["O", 0.8744, 0.3689, 0.3985], ["O", 0.0489, 0.1171, 0.8785], ["O", 0.8828, 0.3743, 0.9866], ["O", 0.1275, 0.6257, 0.993], ["O", 0.1027, 0.8912, 0.5978], ["Nb", 0.0947, 0.1744, 0.7777], ["Nb", 0.3496, 0.7472, 0.7649], ["Nb", 0.0592, 0.6382, 0.4559], ["O", 0.2392, 0.4417, 0.8008], ["O", 0.5077, 0.481, 0.9242], ["O", 0.2234, 0.7195, 0.9055], ["Nb", 0.8756, 0.5349, 0.8596], ["O", 0.0399, 0.2071, 0.9606], ["O", 0.7215, 0.2844, 0.7862], ["Ta", 0.703, 0.6328, 0.4643], ["O", 0.3654, 0.8723, 0.4029], ["O", 0.5196, 0.9448, 0.6322], ["N", 0.4725, 0.68, 0.5651], ["O", 0.5235, 0.9313, 0.5151], ["O", 0.3316, 0.9411, 0.7723], ["O", 0.4198, 0.0795, 0.8217], ["O", 0.5767, 0.0035, 0.8981], ["O", 0.4821, 0.1633, 0.7394], ["Nb", 0.979, 0.9972, 0.8469], ["Nb", 0.5144, 0.8301, 0.6654], ["O", 0.4636, 0.2579, 0.8982], ["O", 0.6545, 0.1737, 0.4927], ["Ta", 0.3592, 0.5978, 0.598], ["Nb", 0.7881, 0.2138, 0.8313], ["Nb", 0.5518, 0.7569, 0.5239], ["O", 0.7263, 0.5378, 0.964], ["O", 0.1188, 0.8907, 0.8639], ["Nb", 0.6219, 0.6133, 0.9285], ["O", 0.1718, 0.7445, 0.6683], ["N", 0.5102, 0.3755, 0.485], ["Nb", 0.1439, 0.1141, 0.9279], ["O", 0.5182, 0.7959, 0.7794], ["N", 0.7389, 0.7771, 0.767], ["O", 0.711, 0.7644, 0.4276], ["O", 0.5237, 0.6948, 0.9663], ["O", 0.396, 0.4217, 0.4188], ["N", 0.8187, 0.6171, 0.8135], ["O", 0.2227, 0.2929, 0.9042], ["Nb", 0.6638, 0.3557, 0.4672], ["O", 0.5264, 0.6736, 0.4784], ["O", 0.331, 0.4526, 0.5702], ["O", 0.5098, 0.9416, 0.7124], ["Ta", 0.055, 0.7839, 0.9077], ["Nb", 0.6567, 0.7099, 0.8136], ["O", 0.6809, 0.8266, 0.8504], ["Nb", 0.1408, 0.4884, 0.7539], ["Nb", 0.0884, 0.7507, 0.6185], ["O", 0.7681, 0.994, 0.9506], ["Nb", 0.1779, 0.4936, 0.543], ["O", 0.3438, 0.5043, 0.6512], ["O", 0.2406, 0.1667, 0.745], ["O", 0.6768, 0.7659, 0.6698], ["O", 0.8981, 0.8983, 0.4003], ["O", 0.4911, 0.6859, 0.8875], ["O", 0.6122, 0.188, 0.841], ["Nb", 0.6504, 0.9248, 0.7479], ["O", 0.0382, 0.5977, 0.7767], ["O", 0.0495, 0.0229, 0.7392], ["O", 0.91, 0.8873, 0.8886], ["O", 0.6136, 0.1345, 0.9854], ["Nb", 0.0954, 0.896, 0.7098], ["O", 0.1726, 0.7361, 0.4264], ["O", 0.5506, 0.5652, 0.814], ["O", 0.7259, 0.5608, 0.8854], ["Nb", 0.3533, 0.0472, 0.7312], ["O", 0.3349, 0.6453, 0.8106], ["O", 0.6514, 0.0564, 0.7799]]}, "definitions": "The barrier for holes is the channel's valence edge less the insulator's, and that for electrons is the insulator's conduction edge less the channel's. By our own rule, the glass's valence edge passes over one filled level for every 20 anions, which in oxides usually puts it 0.2 to 0.7 eV under the highest, and with nitrogen can put it further. Its conduction edge passes over up to as many empty levels that are spread over fewer than ten atoms.", "notes_on_the_results": {"why_null": "Most of this design's stacks have no gap, so charge can cross their interfaces and pin the line-up. The mean barriers are left null, as are those of each stack with no gap."}, "run_times": ["r²SCAN and HSE06 on the channel's crystal in our DFT code (8 atoms): 26 s on 16 vCPUs (Intel Xeon).", "melt, quench and vibrations of the glass with PET-MAD, 6 runs (101 atoms): 965 to 2,262 s each on 4 vCPUs (AMD EPYC, Intel Xeon).", "r²SCAN relaxation of the glass in our DFT code, 6 runs (101 atoms): 347 to 803 s each on 16 vCPUs (AMD EPYC, Intel Xeon).", "levels of the glass in our DFT code, once with HSE06 and twice with dielectric-dependent PBE0, 6 runs (101 atoms): 312 to 714 s each on 16 vCPUs (AMD EPYC, Intel Xeon).", "melt and quench of the insulator on the channel with PET-MAD, 10 runs (218 atoms): 472 to 1,158 s each on 16 vCPUs (AMD EPYC, Intel Xeon).", "r²SCAN relaxation of the stack in our DFT code, 10 runs (218 atoms): 178 to 556 s each on 16 vCPUs (AMD EPYC, Intel Xeon)."]}